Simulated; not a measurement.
{"formula": "Mg3WN4", "space_group": "Pmn2_1", "property": "point defect", "of": {"defect": "Mg on W's site"}, "method": {"name": "DD-RSH-CAM supercell at one k-point, with the atoms held where r²SCAN left them after a search in PBEsol, and corrected for its size", "program": "VASP 6.6.1, with our DFT code for the band gap and the permittivities, and pydefect 0.10.1 for the correction", "known_error": "This sort of defect wasn't checked systematically, but donors' levels deeper than 0.1 eV were 0.4 eV from measured ones on average, and anion vacancies' 0.2 eV."}, "notes": ["Charges from +4 to −4 were calculated, in a supercell of 64 atoms whose images lie 10.3 Å apart. There, at one mean-value k-point, away from Γ, VASP relaxed 39 defect structures with PBEsol, and then, with r²SCAN, the best at each charge that the defect held. A relaxation stops, often at its first step in the second functional, once it is predicted to gain under 4 meV more in the first or 8 meV in the second, and that gain is counted. One that runs out of steps may have up to 50 meV left. The size correction (after Kumagai and Oba) uses a static permittivity of 8.0 to 9.9 by axis.", "Each charge's spin was chosen at a k-point that splits degenerate levels, and in PBEsol unless another came close there, so a higher one may be the true one. This Mg has no valence electron left to give once the defect's charge is −4, so at 0 the further holes are on the host's atoms. Only the nearest neighbours are listed, so longer bonds may be left out.", "The remaining notes are on the crystal's structure and ground state.", "The gap in r²SCAN is typically 20 to 30% too narrow, by our tests."], "caution": "Some of these results are doubtful; see the notes after them.", "structure": {"cell": {"a": 6.734, "b": 5.821, "c": 5.243}, "sites": [["Mg", "2a", 0, 0.1622, 0], ["Mg", "4b", 0.2477, 0.3312, 0.4994], ["W", "2a", 0, 0.8295, 0.4911], ["N", "2a", 0, 0.1361, 0.5978], ["N", "2a", 0, 0.8271, 0.1378], ["N", "4b", 0.2308, 0.6772, 0.5986]], "relaxed_in": "r²SCAN", "starting_structure": "a calculated one from the Open Quantum Materials Database"}, "values": {"host_band_gap_eV": 5.57, "stable_charges": null, "transition_levels": [{"charges": "+3/+2", "above_valence_band_eV": 1.32, "below_conduction_band_eV": 4.25}, {"charges": "+2/+1", "above_valence_band_eV": 2.3, "below_conduction_band_eV": 3.27}, {"charges": "+1/0", "above_valence_band_eV": null, "below_conduction_band_eV": null}, {"charges": "0/-1", "above_valence_band_eV": null, "below_conduction_band_eV": null}, {"charges": "-1/-2", "above_valence_band_eV": 3.15, "below_conduction_band_eV": 2.42}, {"charges": "-2/-3", "above_valence_band_eV": 3.39, "below_conduction_band_eV": 2.18}, {"charges": "-3/-4", "above_valence_band_eV": 4.67, "below_conduction_band_eV": 0.9}]}, "ground_state": {"method": "r²SCAN", "program": "our DFT code", "energy_above_hull_meV_per_atom": 0, "magnetic_order": "none"}, "notes_on_the_results": {"notes": ["VASP then ran DD-RSH-CAM on nine of the defect's structures and on the perfect cell, with the atoms held. Those are the states that were stable in r²SCAN or might become so, and the hybrid hasn't tested any other charge. The valence-band top is the perfect cell's highest level, moved by r²SCAN's step from its k-point to the true top, and the gap of 5.6 eV is DD-RSH-CAM's by our DFT code. These values leave out spin–orbit coupling, which narrows the ground state's gap by 0.06 eV. DD-RSH-CAM's share of exact exchange falls from 100% at short range to 22% at long range, which is the inverse of the crystal's electronic permittivity, and is half way between at 0.4 Å. Where a band edge is made of d levels whose shell isn't full, DD-RSH-CAM's gap can be far too wide: by 1 to 3 eV in the monoxides from MnO to NiO (Liu et al., 2020, J. Phys.: Condens. Matter 32, 015502). In our tests it is 0.7 eV too wide in TiO₂, whose shell is empty, and in LiCoO₂, whose cobalt has no moment, it is 6.5 eV where HSE06 gives 4.2.", "The study in r²SCAN has these doubts. The closed shell at a charge of 0 came out unstable beside a stable open one, from whose structure it wasn't started. So a lower form or spin of it may have been missed, and its energy and levels aren't settled. That charge may be the lowest in mid-gap, so the energy there isn't settled. The hybrid ran only on its structures, so a level beside a charge of 0 isn't settled here either.", "As the Fermi level rises through the gap, the defect's charge seems to go from +3 to +2, then +1, then 0, then −1, then −2, then −3, then −4. (+3/+2) lies 1.32 eV above the valence-band top and 4.25 eV below the conduction-band bottom. (+2/+1) lies 2.30 eV above the valence-band top and 3.27 eV below the conduction-band bottom. (+1/0) isn't settled, and came out 2.43 eV above the valence-band top and 3.14 eV below the conduction-band bottom. (0/−1) isn't settled, and came out 2.45 eV above the valence-band top and 3.12 eV below the conduction-band bottom. (−1/−2) lies 3.15 eV above the valence-band top and 2.42 eV below the conduction-band bottom. (−2/−3) lies 3.39 eV above the valence-band top and 2.18 eV below the conduction-band bottom. (−3/−4) lies 4.67 eV above the valence-band top and 0.90 eV below the conduction-band bottom.", "Counting from the valence-band top, the study from r²SCAN's energies, in HSE06's gap of 4.8 eV, has (+3/+2) at 0.57 eV; (+2/+1) at 1.57 eV; (+1/−1) at 1.80 eV; (−1/−2) at 2.46 eV; (−2/−3) at 2.92 eV; (−3/−4) at 4.00 eV. That puts (+3/+2) 4.25 eV, (+2/+1) 3.26 eV, (+1/−1) 3.03 eV, (−1/−2) 2.36 eV, (−2/−3) 1.91 eV and (−3/−4) 0.82 eV below HSE06's conduction-band bottom. Not all of that study's levels are settled.", "At a charge of −4, it has 4 N at 2.07 Å, where W had 4 N at 1.87 Å. At a charge of −3, with one unpaired electron and 64% of the atoms' spin on one N, it has 4 N at 2.02 to 2.15 Å, where W had 4 N at 1.87 Å. At a charge of −2, with two unpaired electrons and 66% of the atoms' spin on two N, it has 4 N at 2.00 to 2.11 Å, where W had 4 N at 1.87 Å. At a charge of −1, with three unpaired electrons and 87% of the atoms' spin on four N, it has 4 N at 2.04 Å, where W had 4 N at 1.87 Å. At a charge of 0, it has 4 N at 1.91 to 2.05 Å, where W had 4 N at 1.87 Å, and lies 0.5 Å off the site, and one N atom has moved 1.2 Å off its site, and two N have formed a bond of 1.32 Å.", "At a charge of 0, DD-RSH-CAM leaves a force of 1.9 eV/Å, net of any in the perfect cell, on an atom, so that state might gain up to some tenths of an eV by relaxing."]}, "run_times": {"this_property": ["Our DFT code, r²SCAN DFPT permittivity and Born charges with their ground state (16 atoms, 48 k-points, further k-points of its own for the field's response): 14 s on 4 vCPUs (AMD EPYC 9R45).", "Our DFT code, RPA@r²SCAN dielectric matrix at one q-point with its ground state (16 atoms, 2 k-points, 857 empty bands, 150 eV screening cutoff): 13 s on 16 vCPUs (Intel Xeon).", "Our DFT code, DD-RSH-CAM single point (16 atoms, 36 k-points): 46 s on 16 vCPUs (AMD EPYC).", "Our DFT code, DD-RSH-CAM's screened stand-in single point with band energies (16 atoms, 36 k-points, bands at 8 k-points): 77 s on 16 vCPUs (AMD EPYC).", "Our DFT code, r²SCAN single point (16 atoms, 48 k-points): 9 s on 4 vCPUs (Intel Xeon 6975P-C).", "Our DFT code, HSE06 single point with band energies (16 atoms, 36 k-points, bands at 8 k-points): 68 s on 16 vCPUs (AMD EPYC).", "Our DFT code, r²SCAN single point with band energies (16 atoms, 108 k-points, bands at 4 k-points): 16 s on 4 vCPUs (Intel Xeon 6975P-C).", "Our DFT code, r²SCAN DFPT Γ-point phonons, permittivity and Born charges with their ground state (16 atoms, 48 k-points, further k-points of its own for the field's response): 95 s on 4 vCPUs (Intel Xeon Platinum 8488C).", "pydefect, finite-size charge corrections, 52 runs: 2 to 4 s each on 4 vCPUs, summing to 2.0 min.", "Its runs, timed or not, include those on the perfect crystal, and the semilocal search for the defect's structures."]}}